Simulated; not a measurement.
{"formula": "LaV2O6(IO3)", "space_group": "Pbcm", "property": "relaxed structure and formation energy", "method": {"name": "r²SCAN", "program": "dft", "known_error": "On oxides and halides in our tests, it missed measured formation enthalpies by 0.07 eV per atom and volumes by 1% on average. Its competing phases and elements may have used any of our builds. Put on one zero, their energies agreed within 0.13 meV per atom in nine of ten, but about one magnetic run in fifty ended in another state."}, "notes": ["A learned potential took the relaxation's first steps, and DFT finished it. No distortion of lower symmetry was looked for, except any that an order of spins or orbitals brings, so the crystal may be unstable against one.", "The values with spin–orbit coupling rest on a further run, with no atom moved. All the others leave it out.", "The hull is built from a list of measured and predicted phases of these elements, in the same method. Most of those were relaxed by a learned potential and then loosely by DFT, which in a few left the potential's cell as it was.", "In our tests the cohesive energies of 22 transition metals missed by 0.4 eV per atom on average, and a compound carries its elements' errors in proportion.", "A label such as V1 counts that element's sites, in the structure's order.", "Our list of phases has no other structure of this formula, so none was compared.", "In our tests on thirteen oxides of pentavalent V, the gap in r²SCAN was from 13% narrower than the measured one to 30% wider, and more often wider."], "structure": {"cell": {"a": 7.105, "b": 14.63, "c": 7.285}, "sites": [["La", "4d", 0.1521, 0.0485, 0.25], ["V", "4c", 0.4726, 0.25, 0], ["V", "4d", 0.1789, 0.7711, 0.25], ["I", "4d", 0.2961, 0.4421, 0.25], ["O", "4c", 0.7442, 0.25, 0], ["O", "4d", 0.0095, 0.6951, 0.25], ["O", "4d", 0.0833, 0.8735, 0.25], ["O", "4d", 0.4619, 0.7768, 0.25], ["O", "4d", 0.4773, 0.9953, 0.25], ["O", "8e", 0.1761, 0.5082, 0.0718], ["O", "8e", 0.3404, 0.1591, 0.0416]], "relaxed_in": "r²SCAN", "before_relaxation": {"source": "a measured one from the Crystallography Open Database", "space_group": "Pbcm", "cell": {"a": 7.077, "b": 14.62, "c": 7.305}, "sites": [["La", "4d", 0.1505, 0.0483, 0.25], ["V", "4c", 0.4687, 0.25, 0], ["V", "4d", 0.1824, 0.7714, 0.25], ["I", "4d", 0.2982, 0.443, 0.25], ["O", "4c", 0.7401, 0.25, 0], ["O", "4d", 0.0124, 0.6958, 0.25], ["O", "4d", 0.0846, 0.8739, 0.25], ["O", "4d", 0.4673, 0.7799, 0.25], ["O", "4d", 0.478, 0.9981, 0.25], ["O", "8e", 0.1759, 0.5076, 0.0724], ["O", "8e", 0.3352, 0.1594, 0.0435]]}}, "values": {"formation_energy_eV_per_atom": -2.259, "energy_above_hull_meV_per_atom": 0, "cohesive_energy_eV_per_atom": 5.34, "band_gap_eV": 2.83, "gap_is_direct": false, "least_direct_gap_eV": 2.87, "density_g_per_cm3": 4.49, "volume_Å3_per_atom": 14.56, "magnetic_order": "none", "formation_energy_with_spin_orbit_eV_per_atom": -2.255, "band_gap_with_spin_orbit_eV": 2.83, "least_direct_gap_with_spin_orbit_eV": 2.87, "dimensions_of_bonding": 3, "is_polar": false, "nearest_neighbours_Å": {"V–O": 1.64, "I–O": 1.79, "La–O": 2.43}, "neighbours": {"La": "9 O at 2.43 to 2.73 Å", "V1 and V2": "5 O (2 at 1.64 to 1.66 and 3 at 1.92 to 2.01 Å, the nearest two 108 to 111° apart)", "I": "3 O (1 at 1.79 and 2 at 1.83 Å) [IO₃ trigonal pyramid]", "O1 and O4": "3 V at 1.92 to 2.01 Å", "O2, O3 and O7": "1 V at 1.64 to 1.66 Å and 1 La at 2.43 to 2.61 Å", "O5": "1 I at 1.79 Å and 1 La at 2.44 Å", "O6": "1 I at 1.83 Å and 2 La at 2.49 and 2.73 Å"}, "shortest_distances_of_other_pairs_Å": {"V–V": 3.09}, "lowest_mixture_of_other_formulas": [{"formula": "V2O5", "space_group": "P4/n", "share_of_atoms": 0.359, "formation_energy_eV_per_atom": -2.478, "structure_is_from": "our own calculations"}, {"formula": "La2(I2O6)(IO3)4", "space_group": "P2_1/c", "share_of_atoms": 0.333, "formation_energy_eV_per_atom": -1.067, "structure_is_by_analogy": true}, {"formula": "LaVO4", "space_group": "I4_1/amd", "share_of_atoms": 0.308, "formation_energy_eV_per_atom": -3.287, "structure_is_from": "the Materials Project"}], "energy_above_that_mixture_meV_per_atom": -3}, "measured": ["Measured at an unlisted temperature: a = 7.077 Å, b = 14.620 Å and c = 7.305 Å (Sun et al., Dalton Transactions, 2010; COD 7026264). The relaxed volume is 0.2% larger. In the measured cell, the relaxed fractional coordinates put every atom within 0.06 Å of its measured place.", "Measured: volume 14.53 Å³/atom (293 K, diffraction)."], "notes_on_the_results": {"notes": ["Through its 9 O, La shares edges with 2 La and 1 I, and corners with 4 V and 3 I. Through its 5 O, each V shares edges with 2 V, and corners with 2 La and 2 V (V–O–V 143 to 147°). Through its 3 O, I shares an edge with 1 La, and corners with 3 La.", "The formation energy is relative to double hcp La, bcc V, solid I₂ and O₂ molecules.", "The V₂O₅ in the mixture lies 12 meV per atom below a measured form, which is in space group Pmmn (COD 2020756).", "The LaVO₄ in the mixture lies 10 meV per atom below a measured form, which is in space group P2_1/c (COD 2300278).", "The relaxed crystal is itself among the listed phases, one from the Materials Project, and the Materials Project or the COD lists a sample in its space group.", "No moments survive from a start with parallel spins.", "The band gap is indirect, from Γ to a point near k = (0.04, 0.08, 0.39). The least direct gap lies at a point near k = (0, 0, 0.35). Here k is in the reciprocal axes of the conventional cell."]}, "run_times": {"relaxation_and_ground_state": ["The learned potential PET-OMat, first guess at the structure, which DFT may not use (52 atoms): 10 s on 4 vCPUs (AMD EPYC).", "r²SCAN single point, 2 runs (52 atoms): 25 s (48 k-points) and 28 s (18 k-points, spin-polarised) on 16 vCPUs (AMD EPYC).", "r²SCAN single point (52 atoms, 8 k-points): 22 s on 4 vCPUs (AMD EPYC).", "r²SCAN relaxation (52 atoms, 18 k-points, 8 steps): 27 s on 16 vCPUs (AMD EPYC).", "r²SCAN single point with band energies, 3 runs (52 atoms, 18 k-points): from 20 s (bands at 23 k-points) to 30 s (bands at 26 k-points) on 16 vCPUs (AMD EPYC), summing to 70 s.", "r²SCAN+SOC single point with band energies (52 atoms, 8 k-points, bands at 15 k-points): 54 s on 16 vCPUs (AMD EPYC).", "Together these used 57 vCPU-minutes."]}}